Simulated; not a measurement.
{"formula": "NiIrO4", "space_group": "Cmmm", "property": "relaxed structure and formation energy", "method": {"name": "r²SCAN+U (U = 2.4 eV on Ni)", "program": "Our DFT code, and our DFT code for spin–orbit coupling, in r²SCAN's locally collinear form", "known_error": "On oxides and halides with a U in our tests, it missed measured formation enthalpies by 0.03 eV per atom and volumes by 1% on average. Its competing phases and elements may have used any of our builds. Put on one zero, their energies agreed within 0.13 meV per atom in nine of ten, but about one magnetic run in fifty ended in another state."}, "notes": ["A learned potential took the relaxation's first steps, and DFT finished it. No distortion of lower symmetry was looked for, except any that an order of spins or orbitals brings, so the crystal may be unstable against one.", "The hull is built from a list of measured and predicted phases of these elements, in the same method. Most of those were relaxed by a learned potential and then loosely by DFT, which in a few left the potential's cell as it was.", "The energies of the metals with a U, and of O₂, F₂ and Cl₂, each have a shift that is fitted to measured formation enthalpies.", "The states at the Fermi level are averaged over about 0.1 eV.", "A label such as O1 counts that element's sites, in the structure's order.", "The formation energy is relative to Ni's fitted energy, fcc Ir and O₂'s fitted energy.", "Our list of phases has no other structure of this formula, so none was compared.", "r²SCAN+U can choose the wrong magnetic order, or give one to a crystal that really has none."], "caution": "Some of these results are doubtful; see the notes after them.", "structure": {"cell": {"a": 6.235, "b": 6.466, "c": 3.083}, "sites": [["Ni", "2a", 0, 0, 0], ["Ir", "2c", 0.5, 0, 0.5], ["O", "4h", 0.2052, 0, 0.5], ["O", "4i", 0, 0.3093, 0]], "relaxed_in": "r²SCAN+U (U = 2.4 eV on Ni)", "before_relaxation": {"source": "a calculated one, made by putting other elements into a structure from the Materials Project or the Crystallography Open Database and relaxing it with the learned potential PET-OMat", "space_group": "Cmmm", "cell": {"a": 6.352, "b": 6.545, "c": 3.11}, "sites": [["Ni", "2a", 0, 0, 0], ["Ir", "2c", 0.5, 0, 0.5], ["O", "4h", 0.2059, 0, 0.5], ["O", "4i", 0, 0.3121, 0]]}}, "values": {"formation_energy_eV_per_atom": -1.003, "energy_above_hull_meV_per_atom": 0, "band_gap_eV": 0.0, "states_at_fermi_level_per_eV_per_atom": 0.25, "unenhanced_sommerfeld_coefficient_mJ_per_K2_per_mol_of_atoms": 0.59, "density_g_per_cm3": 8.41, "volume_Å3_per_atom": 10.36, "magnetic_order": "antiferromagnetic", "kind_of_order_is_decided_in_this_method": true, "net_moment_μB_per_formula_unit": 0.0, "formation_energy_with_spin_orbit_eV_per_atom": -1.026, "band_gap_with_spin_orbit_eV": 0.0, "states_at_fermi_level_with_spin_orbit_per_eV_per_atom": 0.08, "dimensions_of_bonding": 3, "is_polar": false, "nearest_neighbours_Å": {"Ir–O": 1.84, "Ni–O": 2.0}, "neighbours": {"Ni": "6 O at 2.00 Å [NiO₆ octahedron, angles 79 to 101°]", "Ir": "6 O (2 at 1.84 and 4 at 1.97 Å) [IrO₆ octahedron, angles 77 to 103°]", "O1": "1 Ir at 1.84 Å and 2 Ni at 2.00 Å", "O2": "2 Ir at 1.97 Å and 1 Ni at 2.00 Å"}, "shortest_distances_of_other_pairs_Å": {"Ni–Ni": 3.08, "Ir–Ir": 3.08, "Ni–Ir": 3.48}, "lowest_mixture_of_other_formulas": [{"formula": "NiIr2O6", "space_group": "P4_2/mnm", "share_of_atoms": 0.75, "formation_energy_eV_per_atom": -1.053, "structure_is_by_analogy": true}, {"formula": "Ni7O8", "space_group": "Fm-3m", "share_of_atoms": 0.179, "formation_energy_eV_per_atom": -1.166, "structure_is_from": "our own calculations"}, {"formula": "O2", "share_of_atoms": 0.071}], "energy_above_that_mixture_meV_per_atom": -5}, "notes_on_the_results": {"notes": ["The values with spin–orbit coupling rest on a further run, with no atom moved and the spins started along c. All the others leave it out. In our tests on six compounds, our DFT code and VASP differed by 0.01 eV per atom on average in the coupling's effect on the formation energy. The states vary steeply with energy near the Fermi level, so their average can be far from the density at that level itself.", "Through its 6 O, Ni shares edges with 2 Ni, and corners with 8 Ir. Through its 6 O, Ir shares edges with 2 Ir, and corners with 8 Ni.", "The relaxed crystal is itself among the listed phases, one from OQMD.", "Occupations of the d shells' natural orbitals, out of 1 for each spin, with U = 2.4 eV on Ni: Ni, majority 1.00, 0.99, 0.98, 0.97, 0.95 and minority 0.99, 0.97, 0.96, 0.19, 0.18.", "The electrons with a U may settle in several states, and this is the lowest that a search found in this cell.", "It has no gap, as the valence and conduction bands overlap, by at least 0.24 eV.", "With spin–orbit coupling it has no gap, as the valence and conduction bands overlap by at least 0.06 eV. Without it there is none, as they overlap by at least 0.24 eV. The two overlaps come from different k-points, so a change in them needn't all be the coupling's.", "That build's U acts on slightly different orbitals, and its runs started from the ground state's moments, but not from its filling of the orbitals. Of the run without the coupling, our DFT code warned, as it usually does for a metal with a U, that a state with another order of spins, orbitals or charges may be lower and have a gap.", "With spin–orbit coupling, Ir's spin density can point many ways within each atom, and r²SCAN has no unique form for that. The run with it takes the locally collinear form, which follows the spin's direction at each point. The gap and Ir's spin can depend strongly on that choice, and on the code. The projected form, which is our DFT code's default and takes only the spin along one axis, tends to give narrower gaps, and the multicollinear form wider ones. None is known to be the most accurate. We haven't tested this form's energies or densities of states against another code.", "The crystal comes out as a metal with its U, which suits insulators: a U favours moments, and an order of charges or orbitals that would open a gap can be missed."]}, "run_times": {"relaxation_and_ground_state": ["Our DFT code, r²SCAN+U single point, 14 runs: from 5 s (6 atoms, 144 k-points, spin-polarised) to 20 s (6 atoms, 1,440 k-points, spin-polarised) on 4 vCPUs, summing to 2.6 min.", "Our DFT code, r²SCAN+U single point, 6 runs (spin-polarised): from 9 s (12 atoms, 720 k-points) to 17 s (24 atoms, 128 k-points, light settings) on 16 vCPUs (AMD EPYC), summing to 72 s.", "Our DFT code, r²SCAN+U search for the lowest filling of the orbitals, 2 runs (spin-polarised, light settings): 9 s (12 atoms, 45 k-points) and 12 s (6 atoms, 54 k-points) on 4 vCPUs (AMD EPYC).", "Our DFT code, r²SCAN+U relaxation, 4 runs (spin-polarised): from 9 s (6 atoms, 576 k-points, 6 steps) to 30 s (12 atoms, 288 k-points, 5 steps) on 16 vCPUs, summing to 74 s.", "Our DFT code, r²SCAN+U relaxation (6 atoms, 600 k-points, 6 steps): 14 s on 4 vCPUs (AMD EPYC).", "Our DFT code, r²SCAN+U single point with band energies, 4 runs (12 atoms, 720 k-points, spin-polarised): from 15 s (bands at 18 k-points) to 25 s (bands at 484 k-points) on 16 vCPUs (AMD EPYC), summing to 80 s.", "Our DFT code, r²SCAN+U single point with band energies (12 atoms, 250 k-points, bands at 13 k-points, with the density of states on a finer mesh, spin-polarised): 2.1 min on 4 vCPUs (Intel Xeon).", "Our DFT code, r²SCAN+U+SOC single point with band energies (12 atoms, 250 k-points, bands at 13 k-points, with a search for the band edges over many further k-points, with the density of states on a finer mesh): 35 min on 4 vCPUs (Intel Xeon).", "Together these used 3.7 vCPU-hours."]}}